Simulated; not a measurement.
{"formula": "BaF2", "space_group": "Fm-3m", "property": "relaxed structure and ground state", "method": {"name": "PBE", "program": "VASP 6.6.1", "in_general": "The crystal is relaxed with density functional theory in VASP, a plane-wave PAW code, using PBE, a GGA functional, with spin. DFT starts from a learned potential's guess (PET-MAD or PET-OMat) where that lies near the starting structure, and from the starting structure too where the guess goes far. A few collinear magnetic orders are tried wherever a moment survives, and the relaxation keeps the starting symmetry unless such an order lowers it. All this is at 0 K, for perfectly ordered crystals, without zero-point energy, spin–orbit coupling, a Hubbard U or long-range dispersion forces. VASP gives the energies, forces and stresses, and our own optimiser moves the atoms and the cell, with the stress corrected for the finite cutoff."}, "structure": {"cell": {"a": 6.248}, "sites": [["Ba", "4a", 0, 0, 0], ["F", "8c", 0.25, 0.25, 0.25]], "relaxed_in": "PBE", "starting_structure": "a measured one from the Crystallography Open Database", "before_relaxation": {"space_group": "Fm-3m", "cell": {"a": 6.2}, "sites": [["Ba", "4a", 0, 0, 0], ["F", "8c", 0.25, 0.25, 0.25]]}}, "values": {"volume_Å3_per_atom": 20.32, "density_g_per_cm3": 4.78, "formation_energy_eV_per_atom": -3.895, "band_gap_eV": 6.72, "least_direct_gap_eV": 6.8, "magnetic_order": "none"}, "measured": ["Measured at an unlisted temperature: a = 6.200 Å (Wyckoff, Crystal Structures, volume 1, 1963; COD 9009004). The relaxed volume is 2.3% larger."], "notes_on_the_results": {"notes": ["Relaxed BaF₂: space group Fm-3m, 3 atoms in the primitive cell, 20.32 Å³ per atom, 4.78 g/cm³", "Neighbours: Ba has 8 F at 2.71 Å [BaF₈ cube]. F has 4 Ba at 2.71 Å.", "Formation energy: −3.895 eV per atom, from bcc Ba (space group Im-3m) and F₂ molecules.", "Magnetism: no moments survive from a start with parallel spins.", "Band gap (PBE): 6.72 eV, indirect, from a point near k = (0.46, 0.46, 0) to Γ. The least direct gap is 6.80 eV, at Γ. Here k is in the reciprocal axes of the conventional cell."]}, "run_times": {"this_calculation": ["VASP, PBE single point, 2 runs (3 atoms): 7 s (7×7×7 k-mesh) and 9 s (5×5×5 k-mesh, spin-polarised, light settings) on 16 vCPUs (AMD EPYC).", "The learned potential PET-OMat, finite-difference Hessian to precondition DFT's relaxation (3 atoms): 10 s on 4 vCPUs (AMD EPYC).", "VASP, PBE relaxation (3 atoms, 5×5×5 k-mesh, 3 steps): 22 s on 16 vCPUs (AMD EPYC).", "VASP, PBE single point with band energies (3 atoms, 5×5×5 k-mesh, bands at 57 k-points): 12 s on 16 vCPUs (AMD EPYC).", "Together these used 14 vCPU-minutes."]}}